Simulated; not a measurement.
{"series": "A free film of a compound in the phase tetragonal (P4₂/nmc) with (110) faces, 3 layers of cations thick, at its crystal's own lattice, bare", "what_changes": "the compound", "about": "These values are gathered from the members' own records, and the series may have further members that aren't given here. A pair of members is compared in the methods that have both. The methods disagree on it if two put it in opposite orders, each by more than any stated margin, and it's otherwise too close to tell if one is within that margin. Signs are counted likewise. A percentage is null where the mean size is within the margin. Agreement between methods doesn't show that they're right.", "quantities": [{"quantity": "the film's energy over the compound's usual crystal, in meV per cation", "methods_and_checks": ["Single points, in VASP unless another code is named, on r²SCAN+rVV10 structures that the learned potential PET-MAD searched, at 0 K with static nuclei. One-shot HSE06 is HSE06's energy and levels on r²SCAN+rVV10's orbitals, without self-consistency. r²SCAN+rVV10's bare surface energies, as means over Wulff shapes, against 17 measured on oxides, nearly all by calorimetry on powders: 28% off on average (our mark is 25%), and 7 are too large in size; the changes between them are 79% off (mark 50%), and 37 of 49 go the right way. This missed our marks. The measurements disagree too: monoclinic ZrO2 has 3.45 J/m² by its heat of solution (Radha et al., 2009), and 1.93 by that of adsorbing water (Drazin and Castro, 2015). r²SCAN+rVV10's shifts of the outer atoms, against 18 from diffraction on TiO2, Al2O3, MgO and ZnO: 64% off on average (our mark is 40%), and 12 are too large in size; 16 of 18 have the right sign. This missed our marks. A search with twice the effort, from another seed, found a lower form, by over 0.02 J/m², in 0 of 40 bare films that keep their phase. The largest gain was 0.00 J/m², or 0% of their mean surface energy. The records give the forms so found, but a film with no such start may have missed as much."], "members": [{"member": "HfO2", "note": "It has left its phase, as it was cut.", "r²SCAN+rVV10": 1044.5, "r²SCAN": 903.3, "PBEsol": 867.9, "LDA": 1020.0, "one-shot HSE06": 807.2, "HSE06": 804.1}, {"member": "ZrO2", "note": "It has left its phase, as it was cut.", "r²SCAN+rVV10": 950.8, "r²SCAN": 821.9, "PBEsol": 800.2, "LDA": 957.1, "one-shot HSE06": 754.5, "HSE06": 755.6}, {"member": "Hf0.5Zr0.5O2", "note": "It has left its phase, as it was cut.", "r²SCAN+rVV10": 996.2, "r²SCAN": 860.7, "PBEsol": 832.1, "LDA": 986.6, "one-shot HSE06": 777.7, "HSE06": 776.5}], "agreement": {"margin": 3.0, "all methods": {"on_each_member's_sign": {"agree": 3, "disagree": 0}, "on_each_pair's_order": {"agree": 3, "disagree": 0}}, "r²SCAN against r²SCAN+rVV10": {"on_each_member's_sign": {"agree": 3, "disagree": 0}, "on_each_pair's_order": {"agree": 3, "disagree": 0}, "mean_difference": -135.0, "mean_absolute_difference_as_percent_of_the_mean_size": 13.6, "mean_absolute_difference_in_changes_between_members_as_percent_of_their_mean_size": 13.1}, "PBEsol against r²SCAN+rVV10": {"on_each_member's_sign": {"agree": 3, "disagree": 0}, "on_each_pair's_order": {"agree": 3, "disagree": 0}, "mean_difference": -164.0, "mean_absolute_difference_as_percent_of_the_mean_size": 16.4, "mean_absolute_difference_in_changes_between_members_as_percent_of_their_mean_size": 27.7}, "LDA against r²SCAN+rVV10": {"on_each_member's_sign": {"agree": 3, "disagree": 0}, "on_each_pair's_order": {"agree": 3, "disagree": 0}, "mean_difference": -9.27, "mean_absolute_difference_as_percent_of_the_mean_size": 1.4, "mean_absolute_difference_in_changes_between_members_as_percent_of_their_mean_size": 32.9}, "one-shot HSE06 against r²SCAN+rVV10": {"on_each_member's_sign": {"agree": 3, "disagree": 0}, "on_each_pair's_order": {"agree": 3, "disagree": 0}, "mean_difference": -217.0, "mean_absolute_difference_as_percent_of_the_mean_size": 21.8, "mean_absolute_difference_in_changes_between_members_as_percent_of_their_mean_size": 43.8}, "HSE06 against r²SCAN+rVV10": {"on_each_member's_sign": {"agree": 3, "disagree": 0}, "on_each_pair's_order": {"agree": 3, "disagree": 0}, "mean_difference": -218.0, "mean_absolute_difference_as_percent_of_the_mean_size": 21.9, "mean_absolute_difference_in_changes_between_members_as_percent_of_their_mean_size": 48.2}}}, {"quantity": "the film's gap, in eV", "methods_and_checks": ["Single points, in VASP unless another code is named, on r²SCAN+rVV10 structures that the learned potential PET-MAD searched, at 0 K with static nuclei. One-shot HSE06 is HSE06's energy and levels on r²SCAN+rVV10's orbitals, without self-consistency. The crystals' ionisation energies in HSE06, one-shot or self-consistent, against 9 from photoemission on oxides and GaN: 7% off on average (our mark is 10%), and 3 are too large in size; the changes between them are 71% off (mark 50%), and 24 of 27 go the right way. This missed our marks. A search with twice the effort, from another seed, found a lower form, by over 0.02 J/m², in 0 of 40 bare films that keep their phase. The largest gain was 0.00 J/m², or 0% of their mean surface energy. The records give the forms so found, but a film with no such start may have missed as much. One-shot gaps are wider than self-consistent ones by 10% in TiO2, 32% in CeO2, and within 5% of them in our other compounds that had both."], "members": [{"member": "HfO2", "note": "It has left its phase, as it was cut.", "r²SCAN+rVV10": 4.59, "one-shot HSE06": 5.85, "HSE06": 5.73}, {"member": "ZrO2", "note": "It has left its phase, as it was cut.", "r²SCAN+rVV10": 4.17, "one-shot HSE06": 5.38, "HSE06": 5.26}, {"member": "Hf0.5Zr0.5O2", "note": "It has left its phase, as it was cut.", "r²SCAN+rVV10": 4.37, "one-shot HSE06": 5.61, "HSE06": 5.49}], "agreement": {"margin": 0.05, "all methods": {"on_each_member's_sign": {"agree": 3, "disagree": 0}, "on_each_pair's_order": {"agree": 3, "disagree": 0}}, "one-shot HSE06 against r²SCAN+rVV10": {"on_each_member's_sign": {"agree": 3, "disagree": 0}, "on_each_pair's_order": {"agree": 3, "disagree": 0}, "mean_difference": 1.24, "mean_absolute_difference_as_percent_of_the_mean_size": 28.3, "mean_absolute_difference_in_changes_between_members_as_percent_of_their_mean_size": 11.9}, "HSE06 against r²SCAN+rVV10": {"on_each_member's_sign": {"agree": 3, "disagree": 0}, "on_each_pair's_order": {"agree": 3, "disagree": 0}, "mean_difference": 1.12, "mean_absolute_difference_as_percent_of_the_mean_size": 25.5, "mean_absolute_difference_in_changes_between_members_as_percent_of_their_mean_size": 11.9}}}]}